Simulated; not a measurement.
{"formula": "Mg4MnPt5", "space_group": "P4/mmm", "property": "magnetocrystalline anisotropy and orbital moments", "method": {"name": "r²SCAN with spin–orbit coupling, in the projected form, by second variation, summed by tetrahedra", "program": "dft", "known_error": "On 20 ferromagnetic metals in our tests, given their measured structures and orders, it had the measured easy direction for 16 and the anisotropy constant within a factor of two for 10, but another order can reverse its sign. r²SCAN has no unique form for spins that can tilt. On 60 random magnets with small cells, in the DFT code but with smearing, older PAW data and coarser k-meshes, the spin–orbit part in its multicollinear form, which we trust less, differed from the projected form's by a median of 21%, and had the other sign for 6. In the projected form, second variation came within 10% of self-consistent runs for 56 of the 58 of those that had both."}, "notes": ["In the calculated order, spins are opposed in all of the Mn–Mn pairs at 2.94 Å and in none at 4.16 Å. The real crystal's pattern can be another.", "With so heavy an element, second variation can be a third off a self-consistent result.", "The anisotropy is for 0 K, and includes the dipolar energy. We haven't tested the orbital moments against measurements.", "The remaining notes are on the crystal's structure and ground state.", "r²SCAN can give a metal moments that are too large, or that the real one lacks, and can choose the wrong order."], "values": {"anisotropy_constant_MJ_per_m3": -1.19, "anisotropy_energy_meV_per_magnetic_atom": -1.1, "easy_plane_at_right_angles_to": "c", "direction_is_clear_of_the_k_point_error": true, "orbital_moments_μB": {"spins along c": {"Mn": 0.027}, "spins along a": {"Mn": 0.015}}}, "structure": {"cell": {"a": 2.944, "c": 17.693}, "sites": [["Mg", "2g", 0, 0, 0.1993], ["Mg", "2g", 0, 0, 0.3997], ["Mn", "1a", 0, 0, 0], ["Pt", "1d", 0.5, 0.5, 0.5], ["Pt", "2h", 0.5, 0.5, 0.0981], ["Pt", "2h", 0.5, 0.5, 0.2995]], "relaxed_in": "r²SCAN", "starting_structure": "a calculated one from the Alexandria database"}, "ground_state": {"method": "r²SCAN", "program": "dft", "energy_above_hull_meV_per_atom": 10, "magnetic_order": "antiferromagnetic"}, "notes_on_the_results": {"notes": ["Spin–orbit coupling is added to the collinear state by second variation. In r²SCAN the spin moments within atomic spheres are Mn ±4.09 μB.", "The spins lie in the plane at right angles to c. Along c they cost 1.14 meV per magnetic atom more, so K = −1.19 MJ/m³, to within about 0.05 from the k-points and how they are summed.", "In meV per magnetic atom, the energy along a less that along c is made of −1.21 from spin–orbit coupling in second variation with smearing, +0.00 from removing the smearing and +0.07 from the dipolar fields between the atoms (without a sample's shape). Half the change in each element's spin–orbit energy is Mg +0.00, Mn −0.19, Pt −0.99. That splits what two elements cause together equally between them, and would add up to the first part if second order were exact.", "Orbital moments are means over a site's atoms, projected on orthogonalised (Löwdin) atomic orbitals, in second variation, and positive where parallel to the atom's spin.", "The dipolar part is summed over the spin density of the run without spin–orbit coupling. It leaves out each atom's field on itself, taking an atom to be all the points that lie nearest to it.", "In its projected form, r²SCAN sees the spin density only along the direction that is being tested, so a tilt of the spins away from that direction has no exchange field.", "The finest k-mesh has 1,944 points. The directions' energies are summed on it by tetrahedra, which have no smearing but converge more slowly with the k-mesh. The density, the spin and orbital moments and the elements' shares have a Gaussian smearing of 0.1 eV. The PAW data and the cutoff, of 627 eV, are the defaults of the DFT code."]}, "run_times": {"this_property": ["r²SCAN single point (20 atoms, 243 k-points, spin-polarised): 52 s on 8 vCPUs (Intel Xeon).", "NumPy and SciPy, dipolar sum over the spin density: 17 s on 8 vCPUs (Intel Xeon).", "r²SCAN single point with force-theorem magnetic anisotropy, continued from the converged state (20 atoms, 243 k-points, 1,944-point k-mesh for the non-self-consistent bands, spin-polarised): 6.5 min on 8 vCPUs (Intel Xeon).", "Together these used 61 vCPU-minutes."]}}